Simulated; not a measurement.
{"formula": "C6H9Cl3N2O5Sn", "space_group": "P-1", "property": "refractive index and optical absorption", "method": {"name": "r²SCAN+rVV10 by independent particles, moved to HSE06's gap, without excitons, local fields, phonons or spin–orbit coupling", "program": "dft", "known_error": "In our tests on three crystals of molecules or rare-gas atoms the refractive index was 6 to 9% too high, partly because their relaxed cells are denser than the measured ones."}, "notes": ["Local fields, which are strong in a molecule or a molecular ion, would lower the index most along its bonds, and can halve the birefringence, though they hardly changed a carbonate's.", "The onsets rest on HSE06's gap, which is too narrow in such crystals, and leave out excitons, which lower a real edge and so take back much of that error, or reverse it. In our two tests, that gap lay 0.3 and 0.4 eV above the measured edge of absorption.", "If this is a halide perovskite, its gap with the coupling is far too narrow: in our tests by 0.5 eV with germanium, and in static cubic cells by 1.1 to 2.1 with tin and 1.5 with lead.", "The remaining notes are on the crystal's structure and ground state.", "In a crystal of molecules, the gap in r²SCAN+rVV10 was typically 35 to 45% narrower than by G₀W₀ in our tests."], "caution": "Some of these results are doubtful; see the notes after them.", "structure": {"cell": {"a": 7.348, "b": 7.945, "c": 11.236, "alpha": 81.25, "beta": 83.23, "gamma": 86.16}, "sites": [["N", "2i", 0.1964, 0.3231, 0.426], ["N", "2i", 0.2364, 0.5768, 0.3356], ["H", "2i", 0.0467, 0.4009, 0.1744], ["H", "2i", 0.1421, 0.2139, 0.8569], ["H", "2i", 0.2028, 0.2255, 0.2087], ["H", "2i", 0.1767, 0.1964, 0.4405], ["H", "2i", 0.2581, 0.6741, 0.2659], ["H", "2i", 0.2272, 0.3637, 0.6074], ["H", "2i", 0.2797, 0.6931, 0.4903], ["H", "2i", 0.2849, 0.4219, 0.1311], ["H", "2i", 0.3707, 0.2196, 0.8542], ["Sn", "2i", 0.3035, 0.9301, 0.7729], ["C", "2i", 0.1587, 0.8039, 0.0183], ["C", "2i", 0.1834, 0.3634, 0.2011], ["C", "2i", 0.2043, 0.4197, 0.3176], ["C", "2i", 0.226, 0.4184, 0.5138], ["C", "2i", 0.2516, 0.5795, 0.4561], ["C", "2i", 0.3694, 0.8033, 0.0196], ["O", "2i", 0.0665, 0.745, 0.1121], ["O", "2i", 0.0967, 0.8681, 0.9187], ["O", "2i", 0.2665, 0.1813, 0.8163], ["O", "2i", 0.4345, 0.7405, 0.1134], ["O", "2i", 0.4603, 0.871, 0.9221], ["Cl", "2i", 0.0732, 0.0043, 0.6387], ["Cl", "2i", 0.3396, 0.6359, 0.7448], ["Cl", "2i", 0.431, 0.9728, 0.3529]], "relaxed_in": "r²SCAN+rVV10", "starting_structure": "a measured one from the Crystallography Open Database"}, "values": {"refractive_index_at_long_wavelengths": 1.66, "electronic_permittivity": 2.75, "refractive_index_at_589_nm": 1.68, "refractive_index_at_589_nm_by_polarisation": {"at 42° from a": 1.61, "at 41° from b": 1.67, "at 28° from c": 1.76}, "birefringence_at_long_wavelengths": 0.141, "birefringence_at_589_nm": 0.152, "abbe_number": 38, "onset_of_direct_absorption_at_1_per_μm_eV": 5.15, "onset_above_band_gap_eV": 1.07, "onset_of_direct_absorption_at_10_per_μm_eV": 5.87, "direct_absorption_at_589_nm_per_μm": 0, "efficiency_of_an_ideal_solar_cell_0.5_μm_thick_by_direct_absorption_percent": 0.0}, "ground_state": {"method": "r²SCAN+rVV10", "program": "dft", "energy_above_hull_meV_per_atom": 133, "magnetic_order": "none"}, "notes_on_the_results": {"notes": ["Every transition is moved up by 0.82 eV, which makes the least direct gap 4.08 eV, as in HSE06. That is also its band gap.", "The transition across r²SCAN+rVV10's least direct gap, at Γ, is forbidden or nearly so: its Kane energy 2|p|²/m is under 0.01 eV. The first transition at that point whose mean Kane energy is 1 eV or more lies 1.92 eV higher.", "Direct absorption that is under 1 per μm, but can still matter in a thick piece, begins at the least direct gap of 4.08 eV.", "Some polarisation reaches 1 per μm at 4.54 eV, but from 4.60 to 5.11 eV none does, and only at 5.20 eV do they all. The first polarisation lies perpendicular to the ab plane and the last at 26° from c, 31° apart. In between, the strongest absorption falls back to 0.10 per μm, at 5.02 eV.", "Up to 11 eV, the mean ε₂, smoothed by 0.1 eV, has 5 peaks, of which the lowest in energy and the most prominent are 2.7 at 6.4 eV, 2.5 at 6.9 eV, 1.5 at 8.2 eV and 2.9 at 10.1 eV.", "A weaker band lies below the main absorption, and the onset at 1 per μm may be either's."]}, "run_times": {"this_property": ["HSE06 single point with band energies (52 atoms, 12 k-points, bands at 6 k-points): 32 s on 32 vCPUs (Intel Xeon).", "r²SCAN+rVV10 single point with independent-particle optics (52 atoms, 32 k-points, 251 bands, k·p interpolation between the k-points): 85 s on 16 vCPUs (Intel Xeon).", "r²SCAN+rVV10 single point with independent-particle optics (52 atoms, 32 k-points, 1 k-point for the optics, 78 empty bands): 57 s on 16 vCPUs (Intel Xeon).", "Together these used 55 vCPU-minutes."]}}